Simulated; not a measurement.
{"formula": "Ba2Ni5Zn12", "space_group": "R-3m", "property": "orbital make-up of the electronic states", "method": {"name": "r²SCAN, with Löwdin's projections of the states", "program": "our DFT code", "known_error": "In our tests on 61 crystals, our DFT code and VASP agreed within 0.05 eV on a centre and 1 point on a share nine times in ten, but another choice of orbitals often changes a share by 10 to 60% of itself, and typically moves a centre by 0.1 eV, or by 0.3 for an early metal's d and 0.7 for a metal's p."}, "notes": ["Our DFT code projects the states on free atoms' orbitals, made orthogonal by Löwdin's method, and our own script averages over energy, so counts and shares are approximate.", "A shell's centre is the mean energy of the middle 80% of its filled states, over all its element's atoms, and its marks are the means around their 10% and 90% points. Its count includes its share of the bonds, so a formally empty shell has one too.", "In our tests against measurement (in arXiv:1505.05245 and arXiv:2007.11150), r²SCAN put the d states of Zn and Cd 1.6 to 3.2 eV too high.", "Energies are from the Fermi level, and states are counted down to −12 eV, or −17 for Ba 5p and Zn 3d. A shell may have gaps between its marks, so its centre is a mean and needn't be a level. Weight in a distant band can pull a mark far out, and the centre too.", "Densities of states are of both spins, and are converged to about 5%, except beside narrow peaks and in dips. Those at the Fermi level are averaged over about 0.1 eV, so beside a steep edge they take in its tail.", "The empty d shell of Ba is projected on for the shares, and not for the counts.", "The d shell of Ba is wide enough to take in part of the neighbours' states, so its weight at the Fermi level can be too high.", "These states are calculated without spin–orbit coupling, which would split Ba 5p."], "caution": "Some of these results are doubtful; see the notes after them.", "structure": {"cell": {"a": 9.154, "c": 12.566}, "sites": [["Ba", "6c", 0, 0, 0.3633], ["Ni", "6c", 0, 0, 0.0962], ["Ni", "9d", 0.5, 0, 0.5], ["Zn", "18f", 0.2753, 0, 0], ["Zn", "18h", 0.1411, 0.8589, 0.1844]], "relaxed_in": "r²SCAN", "starting_structure": "a calculated one from the Alexandria database"}, "values": {"filled_shells": {"Ba 5p": {"electrons_per_atom": 6.0, "centre_eV": -13.61, "lower_mark_eV": -14.2, "upper_mark_eV": -12.6}, "Ni 3d": {"electrons_per_atom": 9.1, "centre_eV": -1.69, "lower_mark_eV": -2.9, "upper_mark_eV": -0.6}, "Zn 3d": {"electrons_per_atom": 10.0, "centre_eV": -7.48, "lower_mark_eV": -8.0, "upper_mark_eV": -7.0}}, "states_at_the_fermi_level_per_eV_per_atom": 0.51, "mean_states_per_eV_per_atom_in_ranges_from_the_fermi_level": {"−1.5 to 0 eV": 0.81, "−0.3 to 0 eV": 0.5, "0 to 0.3 eV": 0.52, "0 to 1.5 eV": 0.4}, "shares_at_the_fermi_level_percent": {"Ni 3d": 38, "Ba 5d": 19, "Zn 3d": 1, "the rest": 42}, "states_at_the_fermi_level_per_eV_per_atom_of_its_element": {"Ba 5d": 0.94, "Ni 3d": 0.74, "Zn 3d": 0.01}}, "ground_state": {"method": "r²SCAN", "program": "our DFT code", "energy_above_hull_meV_per_atom": 83, "magnetic_order": "none"}, "notes_on_the_results": {"notes": ["Within 1.5 eV of the Fermi level the density of states, per eV and atom and averaged over about 0.1 eV, is highest (1.19) at −0.80 eV. It stays above half of that from −2.58 to −0.28 eV, which reaches beyond those 1.5 eV. Within 1.5 eV of the Fermi level it is lowest (0.26) at +0.70 eV.", "The rest of the states lies in shells that aren't named, such as most elements' outer s, or in no orbital, as between the atoms. At the Fermi level it is so large that the named shells are a poor description. Most metals' empty p shells aren't projected on, so their neighbours' counts and shares take in part of that weight."]}, "run_times": {"this_property": ["Our DFT code, r²SCAN single point with density of states, 2 runs (19 atoms, 6×6×6 k-mesh, 10×10×10 k-mesh for the density of states): 73 to 89 s each on 16 vCPUs (Intel Xeon).", "Of these, the runs added for the analysis of the shells (methods run: r²SCAN) used 19 vCPU-minutes.", "Of these, the runs added for the analysis of the Fermi level (methods run: r²SCAN) used 24 vCPU-minutes.", "A calculation may also rest on runs that weren't added for it."]}}